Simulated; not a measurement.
{"series": "Wet etching by HF, with 3 further water molecules: SiF₃ bound to SiH₃ through a bridge", "what_changes": "the bridge", "about": "These values are gathered from the members' own records, and the series may have further members that aren't given here. A pair of members is compared in the methods that have both. The methods disagree on it if two put it in opposite orders, each by more than any stated margin, and it's otherwise too close to tell if one is within that margin. Signs are counted likewise. A percentage is null where the mean size is within the margin. Agreement between methods doesn't show that they're right.", "quantities": [{"quantity": "the free-energy barrier at 25 °C, in kJ/mol, as the largest rise from the separate reactants, their complex or an intermediate", "methods_and_checks": ["Each cluster is a free molecule, whose name gives the bond that breaks after a dash, or as atoms 1 and 2 of its SMILES, and one step's rate isn't a film's etch rate. The functionals' values are def2-TZVPD single points by PySCF 2.15.1, in SMD water unless another continuum is named, on B3LYP-D4's structures, which a learned potential proposed, and with B3LYP-D4's vibrations. Any CCSD(T) is Psi4 1.11's DLPNO, with MP2's correction to the basis limit and ωB97M-V's solvation. The separate reactants are the cluster alone, and the etchant with its waters, each at 1 mol/L but for water, which is pure. Every method's barrier is along the path whose top is the lowest found by ωB97M-V, though it may start from a minimum beside that path, and every method's highest free energy is on that same path, which needn't be the lowest by the other methods. These calculations missed their check against measurements. ωB97M-V's barriers are 13 kJ/mol (17%) off on average for molecules in water, and order 49 of 53 clearly different pairs rightly, but its differences are about as far off as the measured ones are large. Against films' etch rates it's 27 kJ/mol (30%) off for Si, Ge and their compounds, and 44 (54%) too low for metals' oxides. It orders only 24 of 35 clear pairs of films rightly, and wrongly makes nitride faster than silica in dilute HF, and Ge slower than Si in H₂O₂."], "members": [{"member": "SiF₃–OSiH₃", "note": "Associative.", "ωB97M-V": 33.7, "PBE0-D3(BJ)": 37.6, "r²SCAN-D4": 28.6, "LC-ωPBE-D3(BJ)": 37.8, "CCSD(T)": 44.5, "ωB97M-V in C-PCM": 44.2}, {"member": "SiF₃–NHSiH₃", "note": "Associative.", "ωB97M-V": 45.7, "PBE0-D3(BJ)": 41.4, "r²SCAN-D4": 40.6, "LC-ωPBE-D3(BJ)": 47.4, "CCSD(T)": 47.2, "ωB97M-V in C-PCM": 54.7}, {"member": "SiF₃–N(SiH₃)₂", "note": "Associative.", "ωB97M-V": 34.0, "PBE0-D3(BJ)": 37.6, "r²SCAN-D4": 30.6, "LC-ωPBE-D3(BJ)": 35.6, "CCSD(T)": 46.1, "ωB97M-V in C-PCM": 44.6}, {"member": "SiF₃–CH₂SiH₃", "note": "Associative.", "ωB97M-V": 141.4, "PBE0-D3(BJ)": 139.4, "r²SCAN-D4": 126.0, "LC-ωPBE-D3(BJ)": 141.4, "CCSD(T)": 152.5, "ωB97M-V in C-PCM": 147.7}], "agreement": {"margin": 4.0, "all methods": {"on_each_member's_sign": {"agree": 4, "disagree": 0}, "on_each_pair's_order": {"agree": 3, "disagree": 0, "too_close_to_tell": 3}}, "PBE0-D3(BJ) against ωB97M-V": {"on_each_member's_sign": {"agree": 4, "disagree": 0}, "on_each_pair's_order": {"agree": 3, "disagree": 0, "too_close_to_tell": 3}, "mean_difference": 0.3, "mean_absolute_difference_as_percent_of_the_mean_size": 5.4, "mean_absolute_difference_in_changes_between_members_as_percent_of_their_mean_size": 9.0}, "r²SCAN-D4 against ωB97M-V": {"on_each_member's_sign": {"agree": 4, "disagree": 0}, "on_each_pair's_order": {"agree": 5, "disagree": 0, "too_close_to_tell": 1}, "mean_difference": -7.25, "mean_absolute_difference_as_percent_of_the_mean_size": 11.4, "mean_absolute_difference_in_changes_between_members_as_percent_of_their_mean_size": 10.8}, "LC-ωPBE-D3(BJ) against ωB97M-V": {"on_each_member's_sign": {"agree": 4, "disagree": 0}, "on_each_pair's_order": {"agree": 5, "disagree": 0, "too_close_to_tell": 1}, "mean_difference": 1.85, "mean_absolute_difference_as_percent_of_the_mean_size": 2.9, "mean_absolute_difference_in_changes_between_members_as_percent_of_their_mean_size": 3.7}, "CCSD(T) against ωB97M-V": {"on_each_member's_sign": {"agree": 4, "disagree": 0}, "on_each_pair's_order": {"agree": 3, "disagree": 0, "too_close_to_tell": 3}, "mean_difference": 8.87, "mean_absolute_difference_as_percent_of_the_mean_size": 13.9, "mean_absolute_difference_in_changes_between_members_as_percent_of_their_mean_size": 9.6}, "ωB97M-V in C-PCM against ωB97M-V": {"on_each_member's_sign": {"agree": 4, "disagree": 0}, "on_each_pair's_order": {"agree": 5, "disagree": 0, "too_close_to_tell": 1}, "mean_difference": 9.1, "mean_absolute_difference_as_percent_of_the_mean_size": 14.3, "mean_absolute_difference_in_changes_between_members_as_percent_of_their_mean_size": 4.3}}}, {"quantity": "the path's highest free energy above the separate reactants at 25 °C, in kJ/mol", "methods_and_checks": ["Each cluster is a free molecule, whose name gives the bond that breaks after a dash, or as atoms 1 and 2 of its SMILES, and one step's rate isn't a film's etch rate. The functionals' values are def2-TZVPD single points by PySCF 2.15.1, in SMD water unless another continuum is named, on B3LYP-D4's structures, which a learned potential proposed, and with B3LYP-D4's vibrations. Any CCSD(T) is Psi4 1.11's DLPNO, with MP2's correction to the basis limit and ωB97M-V's solvation. The separate reactants are the cluster alone, and the etchant with its waters, each at 1 mol/L but for water, which is pure. Every method's barrier is along the path whose top is the lowest found by ωB97M-V, though it may start from a minimum beside that path, and every method's highest free energy is on that same path, which needn't be the lowest by the other methods. These calculations missed their check against measurements. ωB97M-V's barriers are 13 kJ/mol (17%) off on average for molecules in water, and order 49 of 53 clearly different pairs rightly, but its differences are about as far off as the measured ones are large. Against films' etch rates it's 27 kJ/mol (30%) off for Si, Ge and their compounds, and 44 (54%) too low for metals' oxides. It orders only 24 of 35 clear pairs of films rightly, and wrongly makes nitride faster than silica in dilute HF, and Ge slower than Si in H₂O₂."], "members": [{"member": "SiF₃–OSiH₃", "ωB97M-V": 33.7, "PBE0-D3(BJ)": 37.6, "r²SCAN-D4": 26.2, "LC-ωPBE-D3(BJ)": 37.8, "CCSD(T)": 44.5, "ωB97M-V in C-PCM": 44.2}, {"member": "SiF₃–NHSiH₃", "ωB97M-V": 33.0, "PBE0-D3(BJ)": 34.3, "r²SCAN-D4": 27.2, "LC-ωPBE-D3(BJ)": 34.9, "CCSD(T)": 41.8, "ωB97M-V in C-PCM": 37.8}, {"member": "SiF₃–N(SiH₃)₂", "ωB97M-V": 34.0, "PBE0-D3(BJ)": 37.6, "r²SCAN-D4": 30.6, "LC-ωPBE-D3(BJ)": 35.6, "CCSD(T)": 46.1, "ωB97M-V in C-PCM": 44.6}, {"member": "SiF₃–CH₂SiH₃", "ωB97M-V": 141.4, "PBE0-D3(BJ)": 139.4, "r²SCAN-D4": 126.0, "LC-ωPBE-D3(BJ)": 141.4, "CCSD(T)": 152.5, "ωB97M-V in C-PCM": 147.7}], "agreement": {"margin": 4.0, "all methods": {"on_each_member's_sign": {"agree": 4, "disagree": 0}, "on_each_pair's_order": {"agree": 3, "disagree": 0, "too_close_to_tell": 3}}, "PBE0-D3(BJ) against ωB97M-V": {"on_each_member's_sign": {"agree": 4, "disagree": 0}, "on_each_pair's_order": {"agree": 3, "disagree": 0, "too_close_to_tell": 3}, "mean_difference": 1.7, "mean_absolute_difference_as_percent_of_the_mean_size": 4.5, "mean_absolute_difference_in_changes_between_members_as_percent_of_their_mean_size": 6.1}, "r²SCAN-D4 against ωB97M-V": {"on_each_member's_sign": {"agree": 4, "disagree": 0}, "on_each_pair's_order": {"agree": 3, "disagree": 0, "too_close_to_tell": 3}, "mean_difference": -8.03, "mean_absolute_difference_as_percent_of_the_mean_size": 13.3, "mean_absolute_difference_in_changes_between_members_as_percent_of_their_mean_size": 11.6}, "LC-ωPBE-D3(BJ) against ωB97M-V": {"on_each_member's_sign": {"agree": 4, "disagree": 0}, "on_each_pair's_order": {"agree": 3, "disagree": 0, "too_close_to_tell": 3}, "mean_difference": 1.9, "mean_absolute_difference_as_percent_of_the_mean_size": 3.1, "mean_absolute_difference_in_changes_between_members_as_percent_of_their_mean_size": 3.9}, "CCSD(T) against ωB97M-V": {"on_each_member's_sign": {"agree": 4, "disagree": 0}, "on_each_pair's_order": {"agree": 3, "disagree": 0, "too_close_to_tell": 3}, "mean_difference": 10.7, "mean_absolute_difference_as_percent_of_the_mean_size": 17.7, "mean_absolute_difference_in_changes_between_members_as_percent_of_their_mean_size": 3.1}, "ωB97M-V in C-PCM against ωB97M-V": {"on_each_member's_sign": {"agree": 4, "disagree": 0}, "on_each_pair's_order": {"agree": 3, "disagree": 0, "too_close_to_tell": 3}, "mean_difference": 8.05, "mean_absolute_difference_as_percent_of_the_mean_size": 13.3, "mean_absolute_difference_in_changes_between_members_as_percent_of_their_mean_size": 6.6}}}, {"quantity": "the free energy of the whole reaction with the neutral reagent, between separate molecules with no explicit water at 25 °C, in kJ/mol", "methods_and_checks": ["Each cluster is a free molecule, whose name gives the bond that breaks after a dash, or as atoms 1 and 2 of its SMILES, and one step's rate isn't a film's etch rate. The functionals' values are def2-TZVPD single points by PySCF 2.15.1, in SMD water unless another continuum is named, on B3LYP-D4's structures, which a learned potential proposed, and with B3LYP-D4's vibrations. Any CCSD(T) is Psi4 1.11's DLPNO, with MP2's correction to the basis limit and ωB97M-V's solvation. The separate reactants are the cluster alone, and the etchant with its waters, each at 1 mol/L but for water, which is pure.", "Against eight measured equilibria, ωB97M-V's net reactions are 28 kJ/mol (109%) too favourable for the four in which HF replaces a borate's OH, and 6 (47%) off on average for the rest.", "Against the NBS tables (Wagman et al., J. Phys. Chem. Ref. Data 11, Suppl. 2, 1982), ωB97M-V in SMD hydrates a lone HF 14 kJ/mol (43%) too weakly, and a water 4 kJ/mol (16%) too strongly, which by itself makes the side with HF too high."], "members": [{"member": "SiF₃–OSiH₃", "ωB97M-V": -10.3, "PBE0-D3(BJ)": -9.0, "r²SCAN-D4": -14.7, "LC-ωPBE-D3(BJ)": -5.9, "CCSD(T)": -10.4, "ωB97M-V in C-PCM": -7.1}, {"member": "SiF₃–NHSiH₃", "ωB97M-V": -42.2, "PBE0-D3(BJ)": -39.2, "r²SCAN-D4": -49.1, "LC-ωPBE-D3(BJ)": -36.0, "CCSD(T)": -45.0, "ωB97M-V in C-PCM": -45.2}, {"member": "SiF₃–N(SiH₃)₂", "ωB97M-V": -50.0, "PBE0-D3(BJ)": -47.3, "r²SCAN-D4": -57.0, "LC-ωPBE-D3(BJ)": -43.2, "CCSD(T)": -53.4, "ωB97M-V in C-PCM": -51.4}, {"member": "SiF₃–CH₂SiH₃", "ωB97M-V": -93.4, "PBE0-D3(BJ)": -87.0, "r²SCAN-D4": -101.4, "LC-ωPBE-D3(BJ)": -84.6, "CCSD(T)": -98.6, "ωB97M-V in C-PCM": -98.2}], "agreement": {"margin": 4.0, "all methods": {"on_each_member's_sign": {"agree": 4, "disagree": 0}, "on_each_pair's_order": {"agree": 6, "disagree": 0}}, "PBE0-D3(BJ) against ωB97M-V": {"on_each_member's_sign": {"agree": 4, "disagree": 0}, "on_each_pair's_order": {"agree": 6, "disagree": 0}, "mean_difference": 3.35, "mean_absolute_difference_as_percent_of_the_mean_size": 6.8, "mean_absolute_difference_in_changes_between_members_as_percent_of_their_mean_size": 6.1}, "r²SCAN-D4 against ωB97M-V": {"on_each_member's_sign": {"agree": 4, "disagree": 0}, "on_each_pair's_order": {"agree": 6, "disagree": 0}, "mean_difference": -6.57, "mean_absolute_difference_as_percent_of_the_mean_size": 13.4, "mean_absolute_difference_in_changes_between_members_as_percent_of_their_mean_size": 4.2}, "LC-ωPBE-D3(BJ) against ωB97M-V": {"on_each_member's_sign": {"agree": 4, "disagree": 0}, "on_each_pair's_order": {"agree": 6, "disagree": 0}, "mean_difference": 6.55, "mean_absolute_difference_as_percent_of_the_mean_size": 13.4, "mean_absolute_difference_in_changes_between_members_as_percent_of_their_mean_size": 5.4}, "CCSD(T) against ωB97M-V": {"on_each_member's_sign": {"agree": 4, "disagree": 0}, "on_each_pair's_order": {"agree": 6, "disagree": 0}, "mean_difference": -2.87, "mean_absolute_difference_as_percent_of_the_mean_size": 5.9, "mean_absolute_difference_in_changes_between_members_as_percent_of_their_mean_size": 6.2}, "ωB97M-V in C-PCM against ωB97M-V": {"on_each_member's_sign": {"agree": 4, "disagree": 0}, "on_each_pair's_order": {"agree": 6, "disagree": 0}, "mean_difference": -1.5, "mean_absolute_difference_as_percent_of_the_mean_size": 6.3, "mean_absolute_difference_in_changes_between_members_as_percent_of_their_mean_size": 10.0}}}]}